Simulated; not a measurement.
{"formula": "LaAgCu2F8", "space_group": "I-4", "property": "magnetic ground state among collinear orders", "method": {"name": "r²SCAN", "program": "dft", "known_error": "On insulators without a U in our tests, it told rightly whether a magnet has a net moment or is an antiferromagnet in 124 of 135, missed measured ordered moments by 0.4 μB on average, and gave an order to 9 of 22 that really have none. Its competing phases and elements may have used any of our builds. Put on one zero, their energies agreed within 0.13 meV per atom in nine of ten, but about one magnetic run in fifty ended in another state."}, "notes": ["The moments are spins alone, and a site's is that within a sphere whose radius is about 0.4 of its atom's shortest bond.", "A label such as Cu1 counts that element's sites, in the structure's order."], "caution": "Some of these results are doubtful; see the notes after them.", "values": {"magnetic_order": "ferromagnetic", "kind_of_order_is_decided_in_this_method": false, "net_moment_μB_per_formula_unit": 2.0, "magnetisation_T": 0.14, "site_moments_μB": {"Ag": 0.03, "Cu1": 0.75, "Cu2": 0.75, "F1": 0.06, "F2": 0.06}, "list_of_orders": [{"order": "spins opposed in half of the Cu1–Cu2 pairs at 3.82 Å, all of the Cu1–Cu1 pairs at 5.69 Å and all of the Cu2–Cu2 pairs at 5.69 Å", "energy_meV_per_magnetic_atom": -0.3}, {"order": "spins opposed in 1/4 of the Cu1–Cu2 pairs at 3.82 Å, half of the Cu1–Cu1 pairs at 5.69 Å and half of the Cu2–Cu2 pairs at 5.69 Å", "energy_meV_per_magnetic_atom": -0.2}, {"order": "spins opposed in 3/4 of the Cu1–Cu2 pairs at 3.82 Å, half of the Cu1–Cu1 pairs at 5.69 Å and half of the Cu2–Cu2 pairs at 5.69 Å", "energy_meV_per_magnetic_atom": -0.1}, {"order": "parallel spins", "energy_meV_per_magnetic_atom": 0}, {"order": "spins opposed in all of the Cu1–Cu2 pairs at 3.82 Å, none of the Cu1–Cu1 pairs at 5.69 Å and none of the Cu2–Cu2 pairs at 5.69 Å", "energy_meV_per_magnetic_atom": 0.1}]}, "structure": {"cell": {"a": 5.692, "c": 10.18}, "sites": [["Ag", "2a", 0, 0, 0], ["La", "2c", 0, 0.5, 0.25], ["Cu", "2b", 0, 0, 0.5], ["Cu", "2d", 0, 0.5, 0.75], ["F", "8g", 0.1172, 0.2984, 0.4541], ["F", "8g", 0.1398, 0.7918, 0.7898]], "relaxed_in": "r²SCAN", "starting_structure": "a calculated one from the Alexandria database"}, "ground_state": {"method": "r²SCAN", "program": "dft", "energy_above_hull_meV_per_atom": 92}, "notes_on_the_results": {"notes": ["By their coarse meshes of k-points, the list's energies can be several meV off.", "The lowest orders that were compared lie within 1 meV per magnetic atom of each other, so in this method the crystal would order only below about 10 K, if at all, unless other pairs of spins couple more strongly.", "The magnetic order is undecided, since the lowest states are too close to rank with confidence. One of them has opposed spins and no net moment, and the values are for another.", "No state is clearly lower than this one, of those found from eight collinear starts. The list's distances and energies, per Cu, are from rougher runs with fewer k-points, on the structure relaxed from parallel spins. With the full k-points, and relaxed only where that promised a gain, the best other state lies 0.3 meV per Cu lower. That is so slight that parallel spins are shown by convention. The gap depends on the order: in r²SCAN and on the same k-points, another state, with opposed spins and no net moment, has a gap that is 0.12 eV wider. The list leaves out further states, from −0.1 up.", "Without a U, the gap in r²SCAN of a compound with moments on an open d shell can be several times too narrow."]}}